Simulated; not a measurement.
{"formula": "C18H14Cl2OTi", "space_group": "P-1", "property": "Bader charges", "method": {"name": "r²SCAN+rVV10, with Bader's analysis of the density", "program": "our DFT code", "known_error": "In our tests on over 100 crystals, our DFT code's and VASP's mean charges of an element differed by 0.01 e in the median, and by about 0.3 e at most, in perchlorates, where our DFT code's match a calculation with all the electrons."}, "notes": ["Sites are numbered by element in the order of the structure's list, and are given only where an element's atoms differ by 0.05 e or more.", "A Bader charge is not an oxidation state: in a salt it's usually smaller, and in an alloy it also counts how the atoms share the space.", "Our own script averages the atoms' charges, and gives any maximum of the density on a bond between two like atoms of a non-metal or metalloid to those atoms.", "The remaining notes are on the crystal's structure and ground state.", "In a crystal of molecules, the gap in r²SCAN+rVV10 was typically 35 to 45% narrower than by G₀W₀ in our tests."], "values": {"mean_charges_e": {"Ti": 2.0, "H": 0.07, "C": -0.04, "O": -1.17, "Cl": -0.61}, "charges_of_unlike_sites_e": {"H1": 0.06, "H2": 0.1, "H3": 0.05, "H4": 0.12, "H5": 0.05, "H6": 0.06, "H7": 0.12, "H8": 0.11, "H9": 0.06, "H10": 0.05, "H11": 0.06, "H12": 0.06, "H13": 0.07, "H14": 0.07, "C1": -0.14, "C2": -0.17, "C3": 0.07, "C4": -0.04, "C5": -0.19, "C6": -0.18, "C7": -0.03, "C8": -0.01, "C9": -0.05, "C10": -0.15, "C11": -0.03, "C12": 0.52, "C13": -0.06, "C14": -0.03, "C15": -0.05, "C16": -0.02, "C17": -0.02, "C18": -0.05}, "mean_basin_volumes_Å3": {"Ti": 8.6, "H": 6.4, "C": 10.7, "O": 15.1, "Cl": 34.1}}, "structure": {"cell": {"a": 7.007, "b": 9.516, "c": 12.164, "alpha": 74.92, "beta": 81.36, "gamma": 86.77}, "sites": [["Ti", "2i", 0.087, 0.4584, 0.2252], ["H", "2i", 0.0211, 0.0863, 0.8212], ["H", "2i", 0.0028, 0.3941, 0.5816], ["H", "2i", 0.0069, 1.0047, 0.3309], ["H", "2i", 0.1569, 0.3293, 0.9237], ["H", "2i", 0.17, 0.0585, 0.024], ["H", "2i", 0.1844, 0.029, 0.4854], ["H", "2i", 0.2384, 0.61, 0.5766], ["H", "2i", 0.3376, 0.5673, 0.7872], ["H", "2i", 0.3861, 0.0836, 0.8395], ["H", "2i", 0.4088, 0.672, 0.2603], ["H", "2i", 0.417, 0.3061, 0.5841], ["H", "2i", 0.4715, 0.8707, 0.5302], ["H", "2i", 0.4453, 0.1346, 0.2071], ["H", "2i", 0.4967, 0.6222, 0.9304], ["C", "2i", 0.045, 0.3133, 0.7648], ["C", "2i", 0.0708, 0.4064, 0.6523], ["C", "2i", 0.0786, 0.8198, 0.1937], ["C", "2i", 0.1326, 0.9359, 0.3501], ["C", "2i", 0.1541, 0.3709, 0.8322], ["C", "2i", 0.1953, 0.5199, 0.6498], ["C", "2i", 0.1941, 0.8362, 0.2856], ["C", "2i", 0.2048, 0.828, 0.0795], ["C", "2i", 0.2327, 0.9494, 0.4373], ["C", "2i", 0.2482, 0.4969, 0.7606], ["C", "2i", 0.2393, 0.9629, 0.0015], ["C", "2i", 0.2966, 0.7055, 0.0501], ["C", "2i", 0.3579, 0.7499, 0.3097], ["C", "2i", 0.361, 0.9772, 0.8982], ["C", "2i", 0.3947, 0.8622, 0.4614], ["C", "2i", 0.4247, 0.7193, 0.9484], ["C", "2i", 0.4558, 0.855, 0.8721], ["C", "2i", 0.4573, 0.7626, 0.3971], ["O", "2i", 0.2633, 0.57, 0.1192], ["Cl", "2i", 0.0314, 0.2758, 0.1483], ["Cl", "2i", 0.2602, 0.3485, 0.3674]], "relaxed_in": "r²SCAN+rVV10", "starting_structure": "a measured one from the Crystallography Open Database"}, "ground_state": {"method": "r²SCAN+rVV10", "program": "our DFT code", "energy_above_hull_meV_per_atom": 168, "magnetic_order": "none"}, "notes_on_the_results": {"notes": ["The basins leave out 3% of the cell, where the density is under 0.001 electrons per bohr³.", "The remaining notes are on the crystal's structure and ground state.", "Its volume ends 5% smaller than in the measured structure from which it began. The calculation leaves out thermal and zero-point expansion."]}, "run_times": {"this_property": ["Our DFT code, r²SCAN+rVV10 single point with Bader charges (72 atoms, 60 k-points): 39 s on 16 vCPUs (AMD EPYC)."]}}